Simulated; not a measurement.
{"formula": "C12H18N4O6", "space_group": "P2_1/c", "property": "refractive index and optical absorption", "method": {"name": "r²SCAN+rVV10 by independent particles, moved to HSE06's gap, without excitons, local fields, phonons or spin–orbit coupling", "program": "dft", "known_error": "In our tests on three crystals of molecules or rare-gas atoms the refractive index was 6 to 9% too high, partly because their relaxed cells are denser than the measured ones."}, "notes": ["Local fields, which are strong in a molecule or a molecular ion, would lower the index most along its bonds, and can halve the birefringence, though they hardly changed a carbonate's.", "The onsets rest on HSE06's gap, which is too narrow in such crystals, and leave out excitons, which lower a real edge and so take back much of that error, or reverse it. In our two tests, that gap lay 0.3 and 0.4 eV above the measured edge of absorption.", "Coordinates of k are in the reciprocal axes of the conventional cell.", "The remaining notes are on the crystal's structure and ground state.", "In a crystal of molecules, the gap in r²SCAN+rVV10 was typically 35 to 45% narrower than by G₀W₀ in our tests."], "values": {"refractive_index_at_long_wavelengths": 1.77, "electronic_permittivity": 3.12, "refractive_index_at_589_nm": 1.87, "refractive_index_at_589_nm_by_polarisation": {"at 37° from a": 1.58, "along b": 1.9, "at 44° from c": 2.09}, "birefringence_at_long_wavelengths": 0.365, "birefringence_at_589_nm": 0.516, "abbe_number": 8.1, "onset_of_direct_absorption_at_1_per_μm_eV": 3.38, "onset_above_band_gap_eV": 0.0, "onset_of_direct_absorption_at_10_per_μm_eV": 3.48, "direct_absorption_at_589_nm_per_μm": 0, "efficiency_of_an_ideal_solar_cell_0.5_μm_thick_by_direct_absorption_percent": 1.8}, "structure": {"cell": {"a": 10.301, "b": 8.44, "c": 8.333, "beta": 96.84}, "sites": [["C", "4e", -0.002, 0.2169, 0.3907], ["C", "4e", 0.0828, 0.6366, 0.6229], ["C", "4e", 0.206, 0.6373, 0.7278], ["C", "4e", 0.3011, 0.9953, 0.2121], ["C", "4e", 0.311, 0.1237, 0.736], ["C", "4e", 0.3857, 0.2595, 0.8202], ["H", "4e", 0.031, 0.1878, 0.2743], ["H", "4e", 0.0621, 0.6171, 0.0786], ["H", "4e", 0.082, 0.2313, 0.4811], ["H", "4e", 0.2307, 0.0864, 0.8017], ["H", "4e", 0.2728, 0.1549, 0.6125], ["H", "4e", 0.3607, 0.6615, 0.4799], ["H", "4e", 0.3769, 0.0231, 0.7307], ["H", "4e", 0.416, 0.2334, 0.9468], ["H", "4e", 0.4698, 0.2054, 0.2607], ["O", "4e", 0.2985, 0.1035, 0.3244], ["O", "4e", 0.353, 0.741, 0.9128], ["O", "4e", 0.3743, 0.5049, 0.6069], ["N", "4e", 0.0578, 0.5021, 0.5495], ["N", "4e", 0.2333, 0.7555, 0.8236]], "relaxed_in": "r²SCAN+rVV10", "starting_structure": "a measured one from the Crystallography Open Database"}, "ground_state": {"method": "r²SCAN+rVV10", "program": "dft", "energy_above_hull_meV_per_atom": 326, "magnetic_order": "none"}, "notes_on_the_results": {"notes": ["Every transition is moved up by 0.96 eV, which makes the least direct gap 3.38 eV, as in HSE06. That is also its band gap.", "The transition across r²SCAN+rVV10's least direct gap, at the zone-boundary point k = (0.5, 0, 0), is weak: its Kane energy 2|p|²/m is 0.22 eV, as a mean over polarisations. The first transition at that point whose mean Kane energy is 1 eV or more lies 0.27 eV higher.", "Some polarisation reaches 1 per μm at 3.38 eV, and at 3.63 eV all of them do, a spread of 0.25 eV. The first polarisation lies at 38° from c and the last at 38° from a, 84° apart.", "Up to 10 eV, the mean ε₂, smoothed by 0.1 eV, has 5 peaks, of which the lowest in energy and the most prominent are 12 at 3.7 eV, 0.56 at 6.3 eV, 1.6 at 7.7 eV and 1.7 at 9.0 eV.", "The remaining notes are on the crystal's structure and ground state.", "Its volume ends 9% smaller than in the measured structure from which it began. The calculation leaves out thermal and zero-point expansion."]}, "run_times": {"this_property": ["HSE06 single point with band energies (80 atoms, 18 k-points, bands at 6 k-points): 49 s on 32 vCPUs (Intel Xeon).", "r²SCAN+rVV10 single point with independent-particle optics (80 atoms, 30 k-points, 304 bands, k·p interpolation between the k-points): 52 s on 16 vCPUs (AMD EPYC).", "r²SCAN+rVV10 single point with independent-particle optics (80 atoms, 30 k-points, 1 k-point for the optics, 101 empty bands): 49 s on 16 vCPUs (Intel Xeon).", "Together these used 53 vCPU-minutes."]}}